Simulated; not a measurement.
{"formula": "MgZr3O", "space_group": "Cmcm", "property": "optical response and colour of a metal", "method": {"name": "r²SCAN", "program": "dft", "known_error": "In our tests on 21 metals, its reflectance near 633 nm missed the measured one by 4 percentage points in the median, but by 19 to 28 in copper, TiN and AuAl₂, and in an earlier test by 38 in VN."}, "notes": ["The spectrum is that of independent particles, without local fields or spin–orbit coupling. The free electrons' damping isn't calculated, but taken as 0.1 eV. The transitions between bands are smeared by 0.1 eV, and their lifetimes, which would smooth peaks and dips, are left out.", "A reflectance is a flat surface's at normal incidence, and the colour is that of its mirror reflection in daylight. They and ε are means over polarisations. The film is free-standing and has that mean ε, and the sunlight is AM1.5G. The sphere is far smaller than the wavelength, and a value for a range is a mean over photon energy.", "The lowest plasmon is taken as the first energy at which ε₁ rises through zero with an ε₂ under 2, or under 5 if that zero is sharp. The strongest peak of energy loss can lie far higher."], "structure": {"cell": {"a": 3.322, "b": 11.809, "c": 9.435}, "sites": [["Mg", "4c", 0, 0.2521, 0.25], ["Zr", "4c", 0, 0.9759, 0.25], ["Zr", "8f", 0, 0.3755, 0.5249], ["O", "4a", 0, 0, 0]], "relaxed_in": "r²SCAN", "starting_structure": "a calculated one from the Alexandria database"}, "values": {"unscreened_plasma_energy_of_free_electrons_eV": 2.91, "least_unscreened_plasma_energy_over_polarisations_eV": 1.74, "polarisation_of_plasmon_and_onset": "along a", "lowest_plasmon_eV": 6.45, "interband_onset_eV": null, "reflectance_percent": {"450 nm": 54, "550 nm": 54, "633 nm": 55, "650 nm": 55}, "permittivity_at_633_nm": {"ε1": 0.39, "ε2": 22}, "interband_ε2": {"0.5 eV": 33, "0.75 eV": 28, "1 eV": 31, "1.25 eV": 30, "1.5 eV": 26, "2 eV": 22, "3 eV": 13, "5 eV": 6.0}, "colour_CIELAB": {"L*": 79, "a*": 0, "b*": 1, "C*": 1}, "sunlight_absorbed_by_an_opaque_piece_percent": 44, "daylight_through_a_10_nm_film_percent": 22, "width_of_hyperbolic_range_eV": 0.0, "absorption_of_a_small_sphere_in_water_um2_per_um3": {"400 to 700 nm": 16, "700 to 1350 nm": 4.7}, "mean_interband_ε2_from_800_to_2500_nm": 29}, "ground_state": {"method": "r²SCAN", "program": "dft", "energy_above_hull_meV_per_atom": 85, "magnetic_order": "none"}, "notes_on_the_results": {"notes": ["The free electrons' plasma energy is 2.91 eV (4.0 along a, 1.7 along b and 2.5 along c). The plasmon is given for light polarised along a, where the crystal conducts best. That polarisation's ε₁ first rises through zero at 1.33 eV, but with an ε₂ of 20 that is too damped to count as a plasmon. The lowest zero that is sharp, or has little loss, is the plasmon at 6.45 eV. By axis, the lowest plasmons are: 6.45 eV (a zero at 1.33 eV is too damped) along a, none under 8 eV (a zero at 0.22 eV is too damped) along b and none under 8 eV (a zero at 0.49 eV is too damped) along c.", "For light polarised along a, the ε₂ of the transitions between bands is already over 1 at 0.3 eV, the lowest energy that is looked at, so no onset is given. A clear window, in which it stays under 1 just above the plasmon, is looked for only where the plasmon lies under 5 eV.", "At 633 nm, by axis, ε is 0.28 + 18i along a, 1.1 + 24i along b and −0.25 + 24i along c. Depending on the polarisation, it reflects 52% along a, 56% along b and 57% along c, a contrast of 5 points.", "The absorption of a small sphere of it in water has no strong, clear peak between 0.5 and 5 eV, but rises to 72 μm² per μm³ by 5 eV. The sphere's plasmon needs ε₁ near −3.5 and a small ε₂.", "From 0.3 eV, the lowest energy that is looked at, to 1.32 eV, ε₁ is negative for one polarisation and positive for another, and that is the widest of several such stretches. But to count as hyperbolic it has to be larger in size than ε₂ in both, and no such range is 0.05 eV wide. Within that stretch it comes nearest at 0.44 eV, where ε is −31 + 46i along a, 25 + 35i along b and −7.4 + 40i along c."]}, "run_times": {"this_property": ["r²SCAN single point with independent-particle optics (10 atoms, 432 k-points, 85 empty bands): 29 min on 4 vCPUs (AMD EPYC)."]}}